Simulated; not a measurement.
{"formula": "Ag3Zn2Ga2", "space_group": "C2/m", "property": "optical response and colour of a metal", "method": {"name": "r²SCAN", "program": "dft", "known_error": "In our tests on 21 metals, its reflectance near 633 nm missed the measured one by 4 percentage points in the median, but by 19 to 28 in copper, TiN and AuAl₂, and in an earlier test by 38 in VN."}, "notes": ["The spectrum is that of independent particles, without local fields or spin–orbit coupling. The free electrons' damping isn't calculated, but taken as 0.1 eV. The transitions between bands are smeared by 0.1 eV, and their lifetimes, which would smooth peaks and dips, are left out.", "A reflectance is a flat surface's at normal incidence, and the colour is that of its mirror reflection in daylight. They and ε are means over polarisations. The film is free-standing and has that mean ε, and the sunlight is AM1.5G. The sphere is far smaller than the wavelength, and a value for a range is a mean over photon energy.", "r²SCAN puts the filled d bands of Ag too high, so any transitions from them begin too low, in a true metal by some tenths of an eV.", "The lowest plasmon is taken as the first energy at which ε₁ rises through zero with an ε₂ under 2, or under 5 if that zero is sharp. The strongest peak of energy loss can lie far higher. Over 8 eV ε₁ often grazes zero, so the plasmon can be many eV wide, and another zero could have counted. Its energy hasn't been tested against measurement."], "values": {"unscreened_plasma_energy_of_free_electrons_eV": 7.89, "least_unscreened_plasma_energy_over_polarisations_eV": 7.06, "polarisation_of_plasmon_and_onset": "in the direction in which the crystal conducts best", "lowest_plasmon_eV": 10.9, "interband_onset_eV": null, "reflectance_percent": {"450 nm": 77, "550 nm": 77, "633 nm": 78, "650 nm": 78}, "permittivity_at_633_nm": {"ε1": -23, "ε2": 20}, "interband_ε2": {"0.5 eV": 94, "0.75 eV": 70, "1 eV": 42, "1.25 eV": 30, "1.5 eV": 27, "2 eV": 19, "3 eV": 9.8, "5 eV": 3.2}, "plasmonic_quality_−ε1/ε2_at_633_nm": 1.1, "colour_CIELAB": {"L*": 90, "a*": 0, "b*": 0, "C*": 0}, "sunlight_absorbed_by_an_opaque_piece_percent": 20, "daylight_through_a_10_nm_film_percent": 18, "width_of_hyperbolic_range_eV": 0.0, "absorption_of_a_small_sphere_in_water_um2_per_um3": {"400 to 700 nm": 8.7, "700 to 1350 nm": 2.5}, "mean_interband_ε2_from_800_to_2500_nm": 49}, "structure": {"cell": {"a": 11.868, "b": 3.082, "c": 6.722, "beta": 112.17}, "sites": [["Ag", "2a", 0, 0, 0], ["Ag", "4i", 0.2778, 0, 0.847], ["Zn", "4i", 0.4317, 0, 0.2855], ["Ga", "4i", 0.1387, 0, 0.4269]], "relaxed_in": "r²SCAN", "starting_structure": "a calculated one from the Alexandria database"}, "ground_state": {"method": "r²SCAN", "program": "dft", "energy_above_hull_meV_per_atom": 51, "magnetic_order": "none"}, "notes_on_the_results": {"notes": ["The free electrons' plasma energy is 7.89 eV (8.3 along a, 8.3 along b and 7.1 perpendicular to the ab plane). The plasmon is given for light polarised in the direction in which the crystal conducts best. With the transitions between bands, the lowest plasmon lies at 10.90 eV, where that polarisation's ε₁ rises through zero and ε₂, with the free electrons' part, is 1.3.", "For light polarised in the direction in which the crystal conducts best, the ε₂ of the transitions between bands is already over 1 at 0.3 eV, the lowest energy that is looked at, so no onset is given. A clear window, in which it stays under 1 just above the plasmon, is looked for only where the plasmon lies under 5 eV.", "At 633 nm, by axis, ε is −33 + 14i along b, −29 + 21i at 5° from a and −7.1 + 26i nearly perpendicular to the ab plane. Depending on the polarisation, the reflectance runs from 63 to 88%, a contrast of 25 points.", "The absorption of a small sphere of it in water has no strong, clear peak between 0.5 and 5 eV, but rises to 171 μm² per μm³ by 5 eV. The sphere's plasmon needs ε₁ near −3.5 and a small ε₂."]}, "run_times": {"this_property": ["r²SCAN single point with independent-particle optics (7 atoms, 525 k-points, 90 bands, k·p interpolation between the k-points): 2.3 min on 4 vCPUs (AMD EPYC)."]}}